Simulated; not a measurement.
{"formula": "LaSc4Mg5", "space_group": "P4/mmm", "property": "plasma frequency and Fermi velocity", "method": {"name": "r²SCAN", "program": "The DFT code and BoltzTraP2 26.3.1", "known_error": "In our tests on 28 metals, its plasma frequencies missed the measured ones by 13% in the median and were mostly too high, most of all in the magnets Fe and FeSn, at 1.7 and 2.6 times the measured."}, "notes": ["BoltzTraP2 interpolated the bands from 9975 irreducible k-points. The sums over the Fermi surface are at 300 K, without spin–orbit coupling, averaged over magnetic domains. The plasma frequency is Drude's, unscreened. All electrons are taken to have one mean free path λ, which isn't calculated. Correlations that make electrons heavier are left out.", "These are the figures of the magnetic order that is given, and can change much with that order."], "caution": "The crystal's structure or ground state is in some doubt; see the notes after the results.", "structure": {"cell": {"a": 3.6, "c": 19.179}, "sites": [["La", "1a", 0, 0, 0], ["Sc", "2g", 0, 0, 0.219], ["Sc", "2g", 0, 0, 0.406], ["Mg", "1d", 0.5, 0.5, 0.5], ["Mg", "2h", 0.5, 0.5, 0.1237], ["Mg", "2h", 0.5, 0.5, 0.3118]], "relaxed_in": "r²SCAN", "starting_structure": "a calculated one from the Alexandria database"}, "values": {"plasma_frequency_eV": 2.67, "rms_fermi_velocity_1e5_m_per_s": 2.75, "resistivity_times_mean_free_path_1e-16_ohm_m2": 21.5, "lowest_plasma_frequency_eV": 2.35, "highest_plasma_frequency_eV": 2.82, "resistivity_times_mean_free_path_along_best_axis_1e-16_ohm_m2": 19.4, "resistivity_times_mean_free_path_along_worst_axis_1e-16_ohm_m2": 27.5, "spin_polarisation_of_current_percent": 6}, "ground_state": {"method": "r²SCAN", "program": "dft", "energy_above_hull_meV_per_atom": 30, "magnetic_order": "ferrimagnetic", "kind_of_order_is_decided_in_this_method": false}, "notes_on_the_results": {"notes": ["The plasma frequency is 2.82 eV in the ab plane and 2.35 along c, with a root mean square of 2.67.", "The resistivity times λ is 19.4 × 10⁻¹⁶ Ω m² in the ab plane and 27.5 along c, with a harmonic mean of 21.5.", "The mean plasma frequency is 1.94 eV for the majority spin and 1.83 eV for the minority spin, which add in squares. In these sums the two spins have 0.42 and 0.48 states per eV and atom, with root-mean-square velocities of 2.93 and 2.59 × 10⁵ m/s. With one relaxation time, the current's spin polarisation is 6%, in favour of the majority spin.", "The remaining notes are on the crystal's structure and ground state.", "DFT often gives a metal weak moments that the real one lacks, so this one's may not be real."]}, "run_times": {"this_property": ["r²SCAN single point with band energies, 35 runs (20 atoms, 200 k-points, spin-polarised): from 86 s (bands at 42 k-points) to 4.4 min (bands at 623 k-points) on 16 vCPUs (AMD EPYC), summing to 2.0 h.", "BoltzTraP2, band interpolation and Boltzmann transport, 5 runs (20 atoms, 36 bands): from 3 s (42 irreducible k-points) to 20 s (1,368 irreducible k-points) on 4 vCPUs (AMD EPYC), summing to 38 s.", "BoltzTraP2, band interpolation and Boltzmann transport, 2 runs (20 atoms, 36 bands): 68 s (3,718 irreducible k-points) and 10 min (9,975 irreducible k-points) on 32 vCPUs (AMD EPYC).", "Together these used 38 vCPU-hours."]}}